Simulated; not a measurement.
{"formula": "Cd2GeSiP4", "space_group": "I-4", "property": "elastic stiffness", "method": {"name": "r²SCAN, from the stresses under strains of about 1% with the atoms relaxed, at 0 K", "program": "dft", "known_error": "In our tests of r²SCAN on semiconductors and insulators without moments, the bulk modulus was typically 6% from the measured one (167 crystals), and the shear modulus 4%, mostly too high (57)."}, "notes": ["The constants are the independent ones, in Voigt's notation, with x along a and y in the plane of a and b.", "The first three moduli are a polycrystal's, as Hill's means of Reuss's and Voigt's bounds, and they give the sound speeds and the Debye temperature. The hydrostatic bulk modulus is a single crystal's, in the limit of zero pressure. The minimum conductivity is Cahill's estimate of what vibrations alone would carry in the same solid fully disordered, at high temperature, and isn't the crystal's.", "An elastically stable crystal can still have unstable vibrations.", "The remaining notes are on the crystal's structure and ground state.", "The gap in r²SCAN is typically 20 to 30% too narrow, by our tests."], "values": {"bulk_modulus_GPa": 78.3, "shear_modulus_GPa": 40.5, "young_modulus_GPa": 104, "poisson_ratio": 0.28, "elastically_stable": true, "elastic_constants_GPa": {"C11": 120, "C12": 56.1, "C13": 62.4, "C33": 104, "C44": 54.9, "C66": 51.8, "C16": 0.6}, "density_g_per_cm3": 4.27, "hydrostatic_bulk_modulus_GPa": 78.2, "bulk_modulus_bounds_GPa": [78.2, 78.4], "shear_modulus_bounds_GPa": [37.9, 43.2], "universal_anisotropy_index": 0.69, "bulk_over_shear_modulus": 1.93, "young_moduli_along_x_y_z_GPa": [78.1, 78.1, 59.5], "linear_compressibilities_along_x_y_z_per_TPa": [3.95, 3.95, 4.88], "longitudinal_sound_speed_km_per_s": 5.56, "transverse_sound_speed_km_per_s": 3.08, "mean_sound_speed_km_per_s": 3.43, "debye_temperature_K": 366, "minimum_lattice_thermal_conductivity_W_per_m_K": 0.84}, "structure": {"cell": {"a": 5.73, "c": 10.643}, "sites": [["Cd", "2a", 0, 0, 0], ["Cd", "2c", 0, 0.5, 0.25], ["Ge", "2b", 0, 0, 0.5], ["Si", "2d", 0, 0.5, 0.75], ["P", "8g", 0.2101, 0.256, 0.628]], "relaxed_in": "r²SCAN", "starting_structure": "a calculated one from the Open Quantum Materials Database"}, "ground_state": {"method": "r²SCAN", "program": "dft", "energy_above_hull_meV_per_atom": 0, "magnetic_order": "none"}, "run_times": {"this_property": ["r²SCAN relaxation in a fixed cell for the elastic constants, 4 runs (8 atoms, 5×5×5 k-mesh): from 12 s (4 steps) to 22 s (5 steps) on 16 vCPUs (AMD EPYC), summing to 64 s.", "r²SCAN relaxation in a fixed cell for the elastic constants (8 atoms, 5×5×5 k-mesh, 2 steps): 19 s on 4 vCPUs (Intel Xeon).", "Together these used 18 vCPU-minutes."]}}